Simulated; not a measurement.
{"formula": "NH6AsO4", "space_group": "I-42d", "property": "phonon spectrum", "method": {"name": "harmonic phonons by finite displacements in r²SCAN", "program": "Our DFT code for the forces and phonopy 4.13 for the interpolation, with our own scripts for the force constants and sums", "known_error": "In our tests of r²SCAN, 11 of 136 crystals with a measured structure had an imaginary mode, and in 7 crystals whose lowest mode was at 20i to 73i cm⁻¹, VASP's lay within 9 cm⁻¹ of it."}, "notes": ["The force constants are from frozen waves at 4 distinct wavevectors, on a superlattice that is at least 13 Å across.", "The LO–TO splitting is from Born charges and ε∞ found by perturbation theory in our DFT code with r²SCAN.", "The optical frequencies at Γ are without the shift of the longitudinal modes.", "The zone's boundary is listed only where a wave doubles the cell.", "The dispersion's lines are in the reciprocal axes of the conventional cell, and run from Γ up to the wave that doubles the primitive cell. A point with * is interpolated, which is least sure for the lowest branches, and can make a real mode imaginary. At ζ = 0 the longitudinal modes have their shift for that direction. A mode with * that lies below the lowest calculated one may be the interpolation's own error.", "A negative frequency is an imaginary one.", "Wavevectors q are in the reciprocal axes of the conventional cell.", "The remaining notes are on the crystal's structure and ground state.", "The gap in r²SCAN is typically 20 to 30% too narrow, by our tests."], "caution": "Some of these results are doubtful; see the notes after them.", "values": {"has_imaginary_modes": true, "most_imaginary_frequency_cm-1": -789, "most_imaginary_at": "q = (0, 0, 1)", "highest_frequency_cm-1": 3463, "optical_frequencies_at_gamma_cm-1": [-761, -761, -728, -77, -77, 80, 84, 84, 135, 138, 138, 157, 157, 226, 226, 229, 240, 240, 246, 247, 248, 263, 299, 303, 314, 314, 344, 377, 377, 405, 530, 580, 580, 588, 751, 854, 873, 873, 882, 901, 914, 914, 1036, 1296, 1315, 1315, 1319, 1329, 1334, 1334, 1335, 1427, 1427, 1459, 1465, 1465, 1469, 1687, 1696, 1726, 1738, 3341, 3344, 3406, 3406, 3414, 3414, 3427, 3438], "highest_longitudinal_frequency_at_gamma_cm-1": 3463, "frequencies_at_zone_boundary_cm-1": {"q = (0, 0, 1)": [-789, -789, -22, -22, 45, 45, 53, 53, 57, 57, 137, 137, 151, 151, 201, 201, 208, 208, 236, 236, 238, 238, 257, 257, 298, 298, 301, 301, 334, 334, 408, 408, 508, 508, 578, 578, 738, 738, 818, 818, 885, 885, 892, 892, 1081, 1081, 1308, 1308, 1320, 1320, 1327, 1327, 1345, 1345, 1446, 1446, 1447, 1447, 1463, 1463, 1706, 1706, 1734, 1734, 3343, 3343, 3405, 3405, 3418, 3418, 3432, 3432], "q = (1/2, 0, 1/2)": [-773, -715, -298, -44, -39, 42, 44, 89, 106, 109, 127, 130, 140, 147, 155, 164, 168, 203, 220, 224, 230, 241, 243, 257, 263, 291, 298, 334, 342, 357, 385, 416, 459, 556, 577, 586, 634, 775, 820, 848, 876, 878, 904, 941, 946, 1045, 1303, 1313, 1318, 1327, 1328, 1331, 1333, 1336, 1434, 1440, 1452, 1453, 1488, 1514, 1695, 1699, 1706, 1726, 3341, 3342, 3405, 3409, 3412, 3415, 3444, 3447], "q = (1/2, 1/2, 0)": [-753, -753, -74, -74, 36, 36, 70, 70, 100, 100, 124, 124, 129, 129, 154, 154, 230, 230, 238, 238, 244, 244, 249, 249, 276, 276, 333, 333, 337, 337, 401, 401, 527, 527, 583, 583, 770, 770, 810, 810, 879, 879, 908, 908, 1092, 1092, 1306, 1306, 1320, 1320, 1332, 1332, 1335, 1335, 1442, 1442, 1462, 1462, 1468, 1468, 1709, 1709, 1719, 1719, 3343, 3343, 3409, 3409, 3412, 3412, 3434, 3434]}, "dispersion_cm-1": {"(ζ, 0, 0)": {"ζ = 0": [-761, -728, -94, -77, 0, 0, 0, 79, 80, 84, 103, 135, 138, 139, 157, 179, 226, 229, 240, 240, 246, 247, 248, 263, 292, 299, 303, 314, 342, 344, 377, 405, 530, 578, 580, 588, 714, 751, 854, 873, 874, 882, 901, 914, 1036, 1170, 1296, 1315, 1319, 1321, 1329, 1334, 1334, 1335, 1427, 1434, 1459, 1465, 1469, 1496, 1687, 1696, 1726, 1738, 3341, 3344, 3406, 3409, 3414, 3417, 3427, 3438], "ζ = 1/2*": [-818, -716, -65, -60, -5, 39, 41, 66, 78, 111, 119, 128, 139, 142, 145, 188, 209, 232, 237, 243, 243, 247, 249, 266, 266, 290, 302, 332, 336, 340, 384, 416, 511, 549, 578, 584, 729, 775, 816, 831, 882, 894, 895, 901, 1052, 1144, 1301, 1311, 1320, 1321, 1329, 1330, 1337, 1340, 1438, 1440, 1459, 1460, 1468, 1475, 1699, 1705, 1725, 1732, 3342, 3344, 3406, 3409, 3413, 3417, 3430, 3436], "ζ = 1": [-789, -789, -22, -22, 45, 45, 53, 53, 57, 57, 137, 137, 151, 151, 201, 201, 208, 208, 236, 236, 238, 238, 257, 257, 298, 298, 301, 301, 334, 334, 408, 408, 508, 508, 578, 578, 738, 738, 818, 818, 885, 885, 892, 892, 1081, 1081, 1308, 1308, 1320, 1320, 1327, 1327, 1345, 1345, 1446, 1446, 1447, 1447, 1463, 1463, 1706, 1706, 1734, 1734, 3343, 3343, 3405, 3405, 3418, 3418, 3432, 3432]}, "(ζ, ζ, 0)": {"ζ = 0": [-761, -728, -94, -77, 0, 0, 0, 79, 80, 84, 103, 135, 138, 139, 157, 179, 226, 229, 240, 240, 246, 247, 248, 263, 292, 299, 303, 314, 342, 344, 377, 405, 530, 578, 580, 588, 714, 751, 854, 873, 874, 882, 901, 914, 1036, 1170, 1296, 1315, 1319, 1321, 1329, 1334, 1334, 1335, 1427, 1434, 1459, 1465, 1469, 1496, 1687, 1696, 1726, 1738, 3341, 3344, 3406, 3409, 3414, 3417, 3427, 3438], "ζ = 1/8*": [-761, -731, -96, -72, 18, 24, 31, 75, 80, 85, 107, 131, 137, 139, 156, 176, 226, 229, 240, 240, 247, 248, 248, 262, 283, 294, 309, 321, 340, 343, 378, 407, 527, 575, 579, 587, 718, 755, 848, 865, 877, 881, 901, 914, 1038, 1164, 1297, 1315, 1317, 1322, 1330, 1333, 1334, 1335, 1429, 1435, 1459, 1465, 1469, 1493, 1689, 1698, 1725, 1737, 3342, 3344, 3406, 3409, 3414, 3416, 3428, 3438], "ζ = 1/4*": [-760, -738, -97, -60, 32, 47, 54, 68, 82, 86, 116, 122, 134, 137, 153, 171, 225, 231, 239, 241, 246, 248, 249, 262, 269, 288, 317, 330, 338, 341, 383, 409, 520, 561, 579, 586, 729, 766, 838, 842, 880, 881, 903, 913, 1048, 1146, 1299, 1314, 1317, 1322, 1331, 1333, 1334, 1335, 1435, 1436, 1458, 1466, 1469, 1485, 1694, 1703, 1722, 1734, 3342, 3344, 3407, 3410, 3413, 3414, 3430, 3437], "ζ = 1/2": [-753, -753, -74, -74, 36, 36, 70, 70, 100, 100, 124, 124, 129, 129, 154, 154, 230, 230, 238, 238, 244, 244, 249, 249, 276, 276, 333, 333, 337, 337, 401, 401, 527, 527, 583, 583, 770, 770, 810, 810, 879, 879, 908, 908, 1092, 1092, 1306, 1306, 1320, 1320, 1332, 1332, 1335, 1335, 1442, 1442, 1462, 1462, 1468, 1468, 1709, 1709, 1719, 1719, 3343, 3343, 3409, 3409, 3412, 3412, 3434, 3434]}, "(0, 0, ζ)": {"ζ = 0": [-761, -761, -651, -77, -77, 0, 0, 0, 80, 84, 84, 135, 138, 138, 157, 157, 226, 226, 229, 240, 240, 246, 248, 263, 299, 303, 314, 314, 344, 377, 377, 391, 406, 530, 580, 580, 588, 751, 854, 873, 873, 882, 913, 914, 914, 1036, 1296, 1315, 1315, 1328, 1329, 1334, 1334, 1335, 1427, 1427, 1459, 1465, 1465, 1524, 1687, 1696, 1726, 1738, 3341, 3344, 3406, 3406, 3414, 3414, 3438, 3463], "ζ = 1/2*": [-782, -782, -473, -59, -59, 32, 32, 99, 104, 111, 111, 138, 138, 159, 159, 175, 192, 221, 223, 223, 224, 241, 241, 244, 289, 302, 302, 307, 357, 358, 384, 384, 402, 573, 576, 577, 577, 769, 842, 866, 880, 880, 899, 899, 953, 1098, 1303, 1313, 1313, 1327, 1330, 1330, 1335, 1335, 1434, 1434, 1460, 1460, 1473, 1505, 1698, 1699, 1704, 1734, 3341, 3342, 3405, 3405, 3416, 3416, 3443, 3453], "ζ = 1": [-789, -789, -22, -22, 45, 45, 53, 53, 57, 57, 137, 137, 151, 151, 201, 201, 208, 208, 236, 236, 238, 238, 257, 257, 298, 298, 301, 301, 334, 334, 408, 408, 508, 508, 578, 578, 738, 738, 818, 818, 885, 885, 892, 892, 1081, 1081, 1308, 1308, 1320, 1320, 1327, 1327, 1345, 1345, 1446, 1446, 1447, 1447, 1463, 1463, 1706, 1706, 1734, 1734, 3343, 3343, 3405, 3405, 3418, 3418, 3432, 3432]}}, "density_of_states": {"bin_width_cm-1": 200, "percent_of_modes": [17, 20, 7, 3, 9, 2, 11, 8, 6, 0, 0, 0, 0, 0, 0, 0, 3, 8], "percent_imaginary": 6.5}, "mean_frequency_cm-1": null, "zero_point_energy_meV_per_atom": null, "vibrational_entropy_J_per_K_mol_atoms": null, "isochoric_heat_capacity_J_per_K_mol_atoms": null}, "structure": {"cell": {"a": 7.913, "c": 7.03}, "sites": [["N", "4a", 0, 0, 0], ["H", "8d", 0.3586, 0.25, 0.125], ["H", "16e", 0.061, 0.5835, 0.1626], ["As", "4b", 0, 0, 0.5], ["O", "16e", 0.0983, 0.6457, 0.888]], "relaxed_in": "r²SCAN", "starting_structure": "a calculated one from the Materials Project"}, "ground_state": {"method": "r²SCAN", "program": "our DFT code", "energy_above_hull_meV_per_atom": 52, "magnetic_order": "none"}, "notes_on_the_results": {"notes": ["There are imaginary modes at 4 of the 4 wavevectors that were calculated. The lowest calculated mode is 789i cm⁻¹ at the zone-boundary point q = (0, 0, 1). It has 79% of its kinetic energy on H and 14% on O, and moves the atoms mostly perpendicular to c. H moves furthest. So the crystal would distort at 0 K, unless zero-point motion prevents it. Heat can make such a structure stable, which harmonic phonons can't show.", "The sums over the modes don't count as values, since they need every mode to be real. With every imaginary mode, which is 6.5% of all, taken as a real one of the same size, the sums over the zone give a mean frequency of 998 cm⁻¹, a zero-point energy of 185.7 meV per atom, and at 298 K an entropy of 14.1 and a heat capacity of 11.8 J/(K·mol of atoms). The lowest gap in the spectrum runs from 780 to 801 cm⁻¹.", "The remaining notes are on the crystal's structure and ground state.", "Another structure of this formula, one from the Materials Project in space group I-42d too but with its atoms arranged differently, lies 18 meV per atom below the crystal."]}, "run_times": {"this_property": ["Our DFT code, r²SCAN single point (24 atoms, 4×4×4 k-mesh): 18 s on 4 vCPUs (Intel Xeon).", "Our DFT code, r²SCAN single point, 85 runs: from 4 s (24 atoms, 4×4×4 k-mesh) to 19 s (48 atoms, 32 k-points) on 16 vCPUs, summing to 16 min.", "Our DFT code, r²SCAN DFPT permittivity and Born charges with their ground state (24 atoms, 45 k-points, further k-points of its own for the field's response): 15 s on 16 vCPUs (Intel Xeon).", "phonopy, phonon spectrum and thermal properties from given force constants (24 atoms): 5 s on 4 vCPUs (AMD EPYC).", "phonopy, phonon density of states from given force constants (24 atoms): 2 s on 4 vCPUs (AMD EPYC).", "phonopy, phonon dispersion from given force constants (24 atoms): 2 s on 4 vCPUs (AMD EPYC).", "Together these used 4.2 vCPU-hours."]}}